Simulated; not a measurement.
{"formula": "La3Ni2Rh2Ge4", "space_group": "Immm", "property": "optical response and colour of a metal", "method": {"name": "r²SCAN", "program": "dft", "known_error": "In our tests on 21 metals, its reflectance near 633 nm missed the measured one by 4 percentage points in the median, but by 19 to 28 in copper, TiN and AuAl₂, and in an earlier test by 38 in VN."}, "notes": ["The spectrum is that of independent particles, without local fields or spin–orbit coupling. The free electrons' damping isn't calculated, but taken as 0.1 eV. The transitions between bands are smeared by 0.1 eV, and their lifetimes, which would smooth peaks and dips, are left out.", "A reflectance is a flat surface's at normal incidence, and the colour is that of its mirror reflection in daylight. They and ε are means over polarisations. The film is free-standing and has that mean ε, and the sunlight is AM1.5G. The sphere is far smaller than the wavelength, and a value for a range is a mean over photon energy. The dip is the lowest clear local minimum from 390 to 750 nm, and its place is only rough.", "r²SCAN misplaces the f levels of La, so the transitions from or to them are unreliable.", "The lowest plasmon is taken as the first energy at which ε₁ rises through zero with an ε₂ under 2, or under 5 if that zero is sharp. The strongest peak of energy loss can lie far higher. Over 8 eV ε₁ often grazes zero, so the plasmon can be many eV wide, and another zero could have counted. Its energy hasn't been tested against measurement."], "values": {"unscreened_plasma_energy_of_free_electrons_eV": 3.48, "least_unscreened_plasma_energy_over_polarisations_eV": 2.26, "polarisation_of_plasmon_and_onset": "along b", "lowest_plasmon_eV": 14.52, "interband_onset_eV": null, "reflectance_percent": {"450 nm": 47, "550 nm": 43, "633 nm": 47, "650 nm": 49}, "permittivity_at_633_nm": {"ε1": -0.38, "ε2": 13}, "dip_in_reflectance": {"wavelength_nm": 560, "reflectance_percent": 43}, "interband_ε2": {"0.5 eV": 68, "0.75 eV": 46, "1 eV": 36, "1.25 eV": 25, "1.5 eV": 16, "2 eV": 13, "3 eV": 11, "5 eV": 8.4}, "plasmonic_quality_−ε1/ε2_at_633_nm": 0.03, "colour_CIELAB": {"L*": 73, "a*": 2, "b*": -3, "C*": 3}, "sunlight_absorbed_by_an_opaque_piece_percent": 44, "daylight_through_a_10_nm_film_percent": 33, "width_of_hyperbolic_range_eV": 0.0, "absorption_of_a_small_sphere_in_water_um2_per_um3": {"400 to 700 nm": 19, "700 to 1350 nm": 6.7}, "mean_interband_ε2_from_800_to_2500_nm": 36}, "structure": {"cell": {"a": 4.191, "b": 4.229, "c": 24.752}, "sites": [["La", "2a", 0, 0, 0], ["La", "4j", 0.5, 0, 0.351], ["Ni", "4i", 0, 0, 0.2493], ["Rh", "4j", 0.5, 0, 0.1025], ["Ge", "4i", 0, 0, 0.4493], ["Ge", "4j", 0.5, 0, 0.204]], "relaxed_in": "r²SCAN", "starting_structure": "a calculated one, made by putting other elements into a structure from the Materials Project or the Crystallography Open Database and relaxing it with the learned potential PET-OMat"}, "ground_state": {"method": "r²SCAN", "program": "dft", "energy_above_hull_meV_per_atom": 28, "magnetic_order": "none"}, "notes_on_the_results": {"notes": ["The free electrons' plasma energy is 3.48 eV (3.9 along a, 4.0 along b and 2.3 along c). The plasmon is given for light polarised along b, where the crystal conducts best. That polarisation's ε₁ first rises through zero at 2.16 eV, but with an ε₂ of 12 that is too damped to count as a plasmon. The lowest zero that is sharp, or has little loss, is the plasmon at 14.52 eV.", "For light polarised along b, the ε₂ of the transitions between bands is already over 1 at 0.3 eV, the lowest energy that is looked at, so no onset is given. A clear window, in which it stays under 1 just above the plasmon, is looked for only where the plasmon lies under 5 eV.", "At 633 nm, by axis, ε is 1.3 + 16i along a, −1.6 + 14i along b and −0.82 + 9.6i along c. Depending on the polarisation, it reflects 49% along a, 50% along b and 43% along c, a contrast of 6 points by the unrounded values.", "The absorption of a small sphere of it in water has no strong, clear peak between 0.5 and 5 eV, but rises to 53 μm² per μm³ by 5 eV. The sphere's plasmon needs ε₁ near −3.5 and a small ε₂.", "From 5.18 eV to 6.30 eV, ε₁ is negative for one polarisation and positive for another, and that is the widest of several such stretches. But to count as hyperbolic it has to be larger in size than ε₂ in both, and no such range is 0.05 eV wide. Within that stretch it comes nearest at 5.72 eV, where ε is 0.79 + 6.9i along a, −0.56 + 7.3i along b and −1.1 + 6.8i along c."]}, "run_times": {"this_property": ["r²SCAN single point with independent-particle optics (11 atoms, 288 k-points, 203 bands, k·p interpolation between the k-points): 5.3 min on 4 vCPUs (AMD EPYC)."]}}